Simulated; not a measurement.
{"material": "amorphous Hf₆₆Si₂₁Al₁₃ oxide", "family": "amorphous high-κ oxides", "design": {"base": "Hf", "second": "Si", "second_percent": 21, "third": "Al", "third_percent": 13, "fourth": null, "fourth_percent": 0, "nitrogen": 0}, "nominal_atomic_percent": {"Al": 4.43, "Hf": 22.49, "O": 65.93, "Si": 7.16}, "method": "One cell of this glass, which learned potentials quenched from the melt and DFT then relaxed. One cell's values scatter about the glass's. Springs kept the hot anions from pairing. So fast a quench leaves more disorder than a real glass has, and the composition may really crystallise or unmix. VASP then calculated the cells in r²SCAN+rVV10 at one k-point, without spin. A cell counts as relaxed if no force is over 0.15 eV/Å. A learned potential proposes how the ions follow a strain or a field, and directions in which it slides are pinned. That can leave one cell's modulus a fifth too high. The moduli are Voigt's averages, an upper bound. Neighbours are counted within 1.32 times the cation's usual distance to its three nearest anions, and their means are over the cations. The mean bond length averages each kind of bond's median. The formation energy is from the elements' crystals and molecules, whose runs had their own cutoff and k-meshes, with no correction. The electrons' responses are plain r²SCAN's. The spectrum is of independent electrons on a finer mesh, with the empty bands raised by HSE06's shift. Tauc's line is fitted where α is 30,000 to 200,000 per cm, and no gap is given where it ends well below the cells' lowest transitions. The index is at 633 nm, from ε∞ in a finite field, with that spectrum's dispersion.", "check_against_measurements": {"summary": "Against measurements on dense films and bulk glasses of oxides and oxynitrides, this method's mean error, and its root-mean-square error in a change, were: density 1% low and 5% (45 cases); Young's modulus 18% low and 21% (29 cases); index 1% high and 3% (34 cases); dielectric constant κ 3% low and 37% (76 cases); Tauc gap 13% low and 23% (31 cases, and 1 with no value). Over amorphous materials of all sorts, they were 1% high and 2% for 50 bond lengths, and 1% high and 13% for 53 coordination numbers. No formation energy or thermal conductivity was compared.", "properties": {"density": {"bar": "met", "least_change_taken_as_resolved": "12%"}, "Young's modulus": {"bar": "missed, with an error in a change of 21% (23% among films), against a bar of 11% and 64% for predicting no change", "least_change_taken_as_resolved": "26%"}, "refractive index": {"bar": "missed, with an error in a change of 4.1% among films, against a bar of 3.5% and 19% for predicting no change", "least_change_taken_as_resolved": "7%"}, "dielectric constant κ": {"bar": "missed, with an error in a change of 37% (45% among films), against a bar of 15% and 90% for predicting no change", "least_change_taken_as_resolved": "57%"}, "Tauc gap": {"bar": "missed, with an error in a change of 23%, against a bar of 9% and 39% for predicting no change", "least_change_taken_as_resolved": "26%"}, "mean bond length": {"bar": "missed, with an error in a change of 2.7% among films, against a bar of 2% and 22% for predicting no change", "least_change_taken_as_resolved": "4%"}, "mean coordination number": {"bar": "missed, with an error in a change of 13% (15% among films), against a bar of 10% and 69% for predicting no change", "least_change_taken_as_resolved": "17%"}}}, "atoms_in_the_cell": {"Al": 6, "Hf": 22, "O": 67, "Si": 7}, "density_g_per_cm3": 7.174, "youngs_modulus_gpa": 150.644, "mean_coordination": 5.543, "mean_bond_length_angstrom": 1.992, "formation_energy_ev_per_atom": -3.489, "static_dielectric_constant": 13.354, "refractive_index": 1.92, "tauc_gap_ev": 5.764, "bulk_modulus_gpa": 120.679, "shear_modulus_gpa": 58.301, "electronic_dielectric_constant": 3.6, "hse06_gap_between_levels_at_gamma_ev": 5.622, "failures": [], "structure_from_the_learned_potential": {"cubic_cell_side_angstrom": 10.764, "positions_angstrom": {"Al": [[2.226, 0.013, 3.802], [8.043, 5.607, 7.121], [5.977, 7.831, 10.378], [3.193, 7.953, 5.024], [5.293, 5.943, 6.735], [3.166, 8.532, 9.121]], "Hf": [[4.662, 3.17, 4.902], [9.224, 9.368, 9.711], [9.401, 2.039, 0.93], [7.339, 10.415, 1.298], [6.381, 2.61, 7.64], [1.604, 2.695, 10.335], [9.814, 4.874, 3.098], [9.255, 8.783, 6.41], [1.36, 10.153, 0.774], [1.566, 6.267, 0.613], [10.352, 8.23, 2.682], [0.983, 10.593, 7.851], [10.041, 0.314, 4.163], [3.937, 4.054, 1.69], [8.474, 5.626, 10.46], [0.025, 6.715, 8.512], [4.255, 0.713, 9.885], [5.917, 8.754, 4.26], [0.711, 2.605, 5.73], [4.664, 0.927, 2.375], [6.133, 8.919, 7.337], [3.765, 0.299, 6.445]], "O": [[4.717, 7.667, 5.928], [3.076, 4.165, 3.637], [10.248, 3.68, 1.657], [1.935, 7.311, 9.564], [8.542, 4.515, 5.835], [1.226, 5.76, 7.302], [8.251, 8.557, 2.293], [6.42, 6.997, 3.384], [2.144, 4.303, 0.72], [0.406, 6.397, 2.291], [2.946, 10.734, 2.184], [8.366, 5.914, 1.694], [1.007, 1.302, 4.149], [6.113, 10.371, 3.068], [2.697, 9.534, 7.689], [5.347, 10.061, 5.783], [3.62, 2.157, 0.733], [9.459, 2.167, 5.043], [2.253, 8.159, 1.438], [6.482, 4.505, 7.568], [6.735, 6.89, 7.251], [4.929, 8.216, 8.961], [10.302, 10.697, 6.368], [3.865, 5.644, 7.687], [1.902, 1.237, 6.625], [10.673, 3.083, 7.384], [10.696, 8.726, 8.002], [8.059, 3.543, 10.623], [5.012, 8.135, 1.025], [3.046, 9.825, 10.337], [2.566, 9.609, 5.114], [10.48, 8.849, 0.749], [0.276, 10.487, 9.685], [10.33, 2.707, 9.822], [7.277, 9.036, 10.574], [6.72, 6.295, 10.203], [2.482, 4.005, 6.036], [4.013, 8.181, 3.435], [9.1, 7.369, 9.602], [4.555, 2.206, 6.731], [8.195, 3.735, 3.438], [6.742, 2.551, 5.448], [9.397, 6.843, 6.905], [10.756, 5.682, 10.319], [8.696, 0.34, 10.682], [2.241, 3.869, 8.824], [7.07, 1.829, 1.295], [9.83, 9.097, 4.486], [8.987, 0.614, 2.51], [5.137, 4.963, 5.288], [9.068, 4.823, 8.51], [3.732, 1.075, 4.399], [0.729, 9.932, 2.906], [3.548, 6.096, 1.674], [8.291, 2.254, 8.054], [5.831, 2.276, 9.643], [5.633, 4.136, 0.722], [2.216, 6.539, 4.799], [5.399, 0.079, 0.647], [0.667, 1.329, 0.938], [8.015, 9.497, 7.955], [0.583, 4.375, 4.458], [5.084, 0.04, 8.167], [9.124, 6.748, 3.821], [7.417, 8.748, 5.549], [2.409, 1.253, 9.213], [5.068, 2.812, 2.954]], "Si": [[2.111, 4.968, 4.663], [9.515, 3.201, 8.479], [3.765, 7.703, 1.894], [7.874, 7.021, 2.796], [8.158, 3.233, 4.962], [6.575, 2.951, 0.211], [2.506, 4.842, 7.603]]}}, "structure_relaxed_by_dft": {"cubic_cell_side_angstrom": 10.744, "positions_angstrom": {"Al": [[2.222, 0.018, 3.779], [8.044, 5.592, 7.099], [5.973, 7.81, 10.359], [3.198, 7.96, 5.034], [5.303, 5.927, 6.736], [3.167, 8.518, 9.096]], "Hf": [[4.644, 3.173, 4.886], [9.198, 9.349, 9.689], [9.371, 2.038, 0.948], [7.316, 10.391, 1.3], [6.359, 2.593, 7.619], [1.593, 2.687, 10.338], [9.798, 4.863, 3.105], [9.247, 8.762, 6.399], [1.349, 10.13, 0.769], [1.559, 6.252, 0.621], [10.319, 8.209, 2.678], [0.986, 10.592, 7.844], [10.022, 0.309, 4.161], [3.925, 4.063, 1.687], [8.473, 5.602, 10.438], [0.042, 6.707, 8.496], [4.239, 0.718, 9.865], [5.925, 8.745, 4.232], [0.72, 2.602, 5.707], [4.656, 0.944, 2.354], [6.121, 8.904, 7.308], [3.76, 0.31, 6.422]], "O": [[4.724, 7.656, 5.928], [3.065, 4.17, 3.629], [10.248, 3.682, 1.649], [1.937, 7.295, 9.544], [8.533, 4.514, 5.792], [1.221, 5.718, 7.283], [8.189, 8.544, 2.322], [6.388, 6.943, 3.405], [2.134, 4.301, 0.729], [0.407, 6.378, 2.302], [2.932, 10.722, 2.158], [8.37, 5.911, 1.69], [1.007, 1.305, 4.133], [6.092, 10.371, 3.058], [2.694, 9.52, 7.67], [5.334, 10.037, 5.748], [3.612, 2.155, 0.715], [9.444, 2.162, 5.025], [2.239, 8.149, 1.435], [6.483, 4.492, 7.551], [6.745, 6.879, 7.239], [4.929, 8.2, 8.943], [10.28, 10.684, 6.35], [3.865, 5.646, 7.68], [1.909, 1.237, 6.6], [10.663, 3.043, 7.372], [10.688, 8.721, 7.984], [8.043, 3.524, 10.614], [5.013, 8.123, 1.027], [3.04, 9.801, 10.313], [2.548, 9.605, 5.103], [10.432, 8.824, 0.756], [0.27, 10.464, 9.68], [10.306, 2.699, 9.812], [7.275, 9.008, 10.557], [6.717, 6.275, 10.178], [2.499, 3.993, 6.024], [4.005, 8.191, 3.436], [9.093, 7.348, 9.574], [4.537, 2.215, 6.716], [8.171, 3.709, 3.398], [6.729, 2.536, 5.436], [9.398, 6.825, 6.893], [10.737, 5.664, 10.3], [8.675, 0.346, 10.671], [2.263, 3.842, 8.82], [7.011, 1.82, 1.303], [9.811, 9.072, 4.477], [8.952, 0.608, 2.512], [5.131, 4.957, 5.285], [9.061, 4.802, 8.489], [3.723, 1.08, 4.376], [0.727, 9.904, 2.904], [3.541, 6.096, 1.683], [8.266, 2.24, 8.041], [5.811, 2.272, 9.62], [5.609, 4.146, 0.701], [2.221, 6.546, 4.799], [5.382, 0.064, 0.627], [0.654, 1.323, 0.951], [8.003, 9.473, 7.936], [0.587, 4.375, 4.459], [5.078, 0.051, 8.139], [9.098, 6.726, 3.826], [7.41, 8.727, 5.539], [2.374, 1.233, 9.192], [5.053, 2.826, 2.939]], "Si": [[2.109, 4.974, 4.663], [9.5, 3.18, 8.462], [3.757, 7.704, 1.896], [7.84, 6.989, 2.806], [8.138, 3.219, 4.934], [6.548, 2.95, 0.21], [2.516, 4.82, 7.598]]}}, "run_times": ["melt and quench on the learned potential PET-MAD-S 1.6 (with VASP's single points, to correct its pressure), 6 runs (97 to 102 atoms): 5,017 to 14,080 s each on 4 vCPUs (AMD EPYC).", "r²SCAN+rVV10 relaxation in VASP, 6 runs (97 to 102 atoms): 255 to 573 s each on 16 vCPUs (AMD EPYC, Intel Xeon).", "r²SCAN response to a field in VASP, 4 runs (97 to 102 atoms): 669 to 1,142 s each on 16 vCPUs (AMD EPYC, Intel Xeon).", "r²SCAN+rVV10 force constants in VASP, 4 runs (97 to 102 atoms): 450 to 733 s each on 16 vCPUs (AMD EPYC).", "r²SCAN+rVV10 elastic constants in VASP, 6 runs (97 to 102 atoms): 831 to 1,490 s each on 16 vCPUs (AMD EPYC, Intel Xeon).", "HSE06 levels in VASP, 4 runs (97 to 102 atoms): 144 to 270 s each on 16 vCPUs (AMD EPYC, Intel Xeon).", "r²SCAN optical spectrum in VASP, 4 runs (97 to 102 atoms): 358 to 741 s each on 16 vCPUs (AMD EPYC, Intel Xeon)."]}